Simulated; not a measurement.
{"material": "amorphous Si₃₂As₂₄Se₄₄", "family": "infrared chalcogenide glasses", "design": {"base": "Se", "second": "Si", "second_percent": 32, "third": "As", "third_percent": 24, "fourth": null, "fourth_percent": 0}, "nominal_atomic_percent": {"As": 24.0, "Se": 44.0, "Si": 32.0}, "method": "One cell of this glass, which learned potentials quenched from the melt and DFT then relaxed. One cell's values scatter about the glass's. The melts were cooled under a load, which was chosen to bring six trial glasses near their measured densities. So fast a quench leaves more disorder than a real glass has, and the composition may really crystallise or unmix. VASP then calculated the cells in r²SCAN+rVV10 at one k-point, without spin. A cell counts as relaxed if no force is over 0.15 eV/Å. A learned potential proposes how the ions follow a strain or a field, and directions in which it slides are pinned. That can leave one cell's modulus a fifth too high. The moduli are Voigt's averages, an upper bound. Neighbours are counted within 0.4 Å of the sum of their covalent radii but not across four-membered rings, and their means are over the atoms. The mean bond length averages each kind of bond's median. The formation energy is from the elements' crystals and molecules, whose runs had their own cutoff and k-meshes, with no correction. The electrons' responses are plain r²SCAN's. The spectrum is of independent electrons on a finer mesh, with the empty bands raised by HSE06's shift. Tauc's line is fitted where α is 100,000 to 400,000 per cm. The index is at 1550 nm, from that spectrum alone. The index leaves out the defects' absorption, below the Tauc gap or under 0.25 eV in r²SCAN. A nearly gapless cell's index can be a fifth from the others'.", "check_against_measurements": {"summary": "Against measurements on chalcogenide films and glasses, this method's mean error, and its root-mean-square error in a change, were: density 3% low and 4% (32 cases, and 1 with no value); Young's modulus 14% low and 20% (32 cases); index 7% high and 11% (18 cases); dielectric constant κ 4% high and 24% (8 cases, and 2 with no value); Tauc gap 22% low and 29% (27 cases). Over amorphous materials of all sorts, they were 1% high and 2% for 50 bond lengths, and 1% high and 13% for 53 coordination numbers. Between like materials the Tauc gap did no better than predicting no change. There were too few cases to judge dielectric constant κ. No formation energy or thermal conductivity was compared.", "properties": {"density": {"bar": "met", "least_change_taken_as_resolved": "10%"}, "Young's modulus": {"bar": "missed, with an error in a change of 20%, against a bar of 13% and 44% for predicting no change", "least_change_taken_as_resolved": "22%"}, "refractive index": {"bar": "missed, with an error in a change of 11%, against a bar of 3.5% and 22% for predicting no change", "least_change_taken_as_resolved": "13%"}, "mean bond length": {"bar": "missed, with an error in a change of 2.7% among films, against a bar of 2% and 22% for predicting no change", "least_change_taken_as_resolved": "4%"}, "mean coordination number": {"bar": "missed, with an error in a change of 13% (15% among films), against a bar of 10% and 69% for predicting no change", "least_change_taken_as_resolved": "17%"}}, "failed": {"Tauc gap, between like materials": "an error in a change of 29%, against a bar of 9% and 24% for predicting no change"}}, "atoms_in_the_cell": {"As": 24, "Se": 44, "Si": 32}, "density_g_per_cm3": 3.551, "youngs_modulus_gpa": 20.192, "mean_coordination": 2.88, "mean_bond_length_angstrom": 2.349, "formation_energy_ev_per_atom": -0.22, "static_dielectric_constant": 7.325, "refractive_index": 2.502, "tauc_gap_ev": 2.027, "bulk_modulus_gpa": 14.956, "shear_modulus_gpa": 7.919, "electronic_dielectric_constant": 6.031, "hse06_gap_between_levels_at_gamma_ev": 1.429, "failures": [], "structure_from_the_learned_potential": {"cubic_cell_side_angstrom": 14.102, "positions_angstrom": {"As": [[4.697, 3.956, 3.371], [6.491, 5.466, 2.531], [4.556, 11.747, 6.104], [7.301, 10.437, 4.725], [5.285, 11.438, 8.669], [5.612, 4.089, 10.676], [4.871, 1.632, 5.911], [0.524, 10.454, 7.437], [4.436, 2.165, 11.93], [12.485, 11.056, 8.53], [7.031, 1.753, 8.922], [9.381, 11.559, 8.939], [5.731, 7.246, 4.014], [3.688, 5.373, 13.946], [7.808, 8.949, 6.731], [4.862, 2.041, 1.837], [4.872, 0.711, 8.187], [11.684, 9.582, 0.631], [3.03, 3.707, 1.603], [4.895, 9.104, 1.042], [8.375, 9.172, 1.227], [10.217, 12.583, 5.44], [8.303, 12.459, 6.95], [9.782, 10.369, 4.401]], "Se": [[11.394, 8.14, 7.115], [8.412, 1.849, 5.378], [6.84, 13.285, 3.284], [10.369, 10.149, 12.758], [10.831, 2.501, 14.077], [0.83, 11.335, 13.238], [2.077, 8.916, 4.068], [1.109, 5.297, 3.953], [9.243, 6.056, 4.81], [1.205, 7.74, 0.905], [6.887, 6.978, 13.066], [12.489, 4.741, 6.341], [10.132, 0.589, 2.489], [0.522, 1.477, 13.64], [11.792, 13.294, 13.861], [2.029, 11.727, 8.793], [9.912, 6.142, 0.777], [5.916, 0.352, 12.334], [9.351, 4.854, 8.145], [2.675, 5.807, 8.567], [1.614, 0.931, 3.925], [10.692, 1.085, 8.016], [9.539, 7.921, 10.285], [6.796, 10.468, 11.728], [1.515, 2.544, 7.186], [7.265, 3.439, 0.018], [9.171, 4.275, 11.502], [13.997, 11.809, 2.489], [9.539, 0.346, 11.436], [12.768, 12.976, 9.943], [12.713, 2.472, 10.896], [13.091, 9.431, 10.204], [12.56, 7.524, 3.524], [1.693, 4.249, 11.532], [11.754, 3.781, 3.105], [13.3, 4.987, 13.843], [4.007, 8.495, 6.8], [1.881, 0.581, 10.267], [12.395, 5.88, 10.052], [5.855, 7.656, 9.674], [3.435, 13.012, 1.143], [0.61, 12.102, 5.678], [7.987, 12.878, 0.088], [6.042, 5.234, 6.857]], "Si": [[8.545, 0.718, 7.369], [10.612, 6.008, 6.657], [12.85, 2.844, 13.142], [8.4, 5.298, 13.4], [13.05, 11.52, 0.428], [7.274, 6.87, 5.732], [6.568, 9.113, 2.82], [8.815, 14.038, 4.195], [1.774, 11.411, 1.247], [2.589, 0.95, 6.006], [7.286, 11.964, 9.974], [10.574, 13.551, 9.608], [4.666, 6.676, 7.987], [5.337, 4.024, 13.009], [10.038, 10.658, 2.05], [2.489, 12.763, 6.778], [5.818, 9.241, 7.99], [7.39, 0.125, 10.619], [12.95, 5.371, 4.206], [5.106, 13.663, 4.76], [3.352, 4.132, 9.973], [2.635, 9.276, 1.869], [10.116, 5.747, 10.087], [11.454, 4.459, 0.956], [0.717, 7.378, 3.105], [5.413, 6.709, 0.787], [3.615, 0.284, 3.003], [0.807, 2.137, 11.465], [8.27, 10.717, 13.504], [10.01, 12.846, 1.139], [2.996, 2.082, 8.902], [11.649, 7.916, 9.376]]}}, "structure_relaxed_by_dft": {"cubic_cell_side_angstrom": 14.238, "positions_angstrom": {"As": [[4.735, 3.985, 3.43], [6.577, 5.449, 2.55], [4.586, 11.879, 6.174], [7.345, 10.531, 4.742], [5.376, 11.545, 8.726], [5.673, 4.07, 10.8], [4.947, 1.633, 5.98], [0.589, 10.602, 7.594], [4.493, 2.152, 11.997], [12.631, 11.166, 8.599], [7.083, 1.715, 8.987], [9.445, 11.685, 9.019], [5.89, 7.299, 3.993], [3.727, 5.333, 14.112], [7.894, 9.064, 6.74], [4.918, 2.032, 1.903], [4.9, 0.699, 8.266], [11.758, 9.721, 0.604], [3.07, 3.697, 1.644], [4.929, 9.089, 1.078], [8.455, 9.269, 1.152], [10.263, 12.646, 5.456], [8.349, 12.546, 7.012], [9.834, 10.412, 4.401]], "Se": [[11.447, 8.244, 7.251], [8.468, 1.809, 5.436], [6.872, 13.409, 3.323], [10.465, 10.374, 12.835], [10.94, 2.511, 14.228], [0.832, 11.445, 13.455], [2.119, 8.905, 4.097], [1.024, 5.304, 3.867], [9.36, 6.125, 4.891], [1.247, 7.821, 0.899], [6.929, 7.043, 13.218], [12.632, 4.892, 6.369], [10.186, 0.58, 2.536], [0.544, 1.557, 13.733], [11.959, 13.457, 14.115], [2.065, 11.944, 8.927], [9.932, 6.168, 0.775], [6.008, 0.37, 12.454], [9.464, 4.926, 8.234], [2.829, 5.885, 8.677], [1.667, 0.865, 4.015], [10.753, 1.043, 8.056], [9.648, 7.982, 10.468], [6.901, 10.577, 11.833], [1.63, 2.64, 7.232], [7.313, 3.46, 0.0], [9.206, 4.339, 11.603], [14.147, 11.788, 2.572], [9.625, 0.362, 11.511], [12.846, 13.101, 10.004], [12.805, 2.514, 11.042], [13.192, 9.528, 10.297], [12.699, 7.644, 3.511], [1.642, 4.353, 11.519], [11.749, 3.898, 3.153], [13.378, 5.023, 14.036], [4.09, 8.597, 6.879], [1.852, 0.665, 10.331], [12.49, 5.942, 10.161], [6.011, 7.781, 9.709], [3.394, 13.168, 1.19], [0.7, 12.211, 5.78], [8.099, 13.033, 0.076], [6.142, 5.333, 6.875]], "Si": [[8.596, 0.663, 7.43], [10.718, 6.103, 6.746], [12.957, 2.885, 13.289], [8.431, 5.336, 13.515], [13.174, 11.634, 0.501], [7.386, 6.97, 5.761], [6.686, 9.175, 2.794], [8.868, 14.135, 4.236], [1.805, 11.474, 1.322], [2.654, 0.979, 6.09], [7.373, 12.078, 10.084], [10.632, 13.675, 9.68], [4.799, 6.774, 8.045], [5.375, 4.015, 13.126], [10.096, 10.773, 2.034], [2.547, 12.955, 6.901], [5.928, 9.359, 8.027], [7.461, 0.101, 10.711], [13.012, 5.478, 4.201], [5.164, 13.782, 4.836], [3.409, 4.172, 10.075], [2.69, 9.322, 1.906], [10.203, 5.809, 10.203], [11.493, 4.496, 0.964], [0.717, 7.428, 3.087], [5.461, 6.691, 0.806], [3.676, 0.246, 3.071], [0.79, 2.229, 11.553], [8.368, 10.87, 13.606], [10.1, 12.979, 1.167], [3.045, 2.133, 8.988], [11.742, 7.988, 9.516]]}}, "run_times": ["melt and quench on a learned NEP in LAMMPS, and an anneal on PET-MAD-S 1.6, 6 runs (100 atoms): 840 to 1,189 s each on 4 vCPUs (AMD EPYC, Intel Xeon).", "r²SCAN+rVV10 relaxation in VASP, 6 runs (100 atoms): 295 to 723 s each on 16 vCPUs (AMD EPYC, Intel Xeon).", "r²SCAN response to a field in VASP, 4 runs (100 atoms): 866 to 1,746 s each on 16 vCPUs (AMD EPYC, Intel Xeon).", "r²SCAN+rVV10 force constants in VASP, 4 runs (100 atoms): 417 to 764 s each on 16 vCPUs (AMD EPYC).", "r²SCAN+rVV10 elastic constants in VASP, 6 runs (100 atoms): 913 to 2,140 s each on 16 vCPUs (AMD EPYC).", "HSE06 levels in VASP, 4 runs (100 atoms): 165 to 197 s each on 16 vCPUs (AMD EPYC, Intel Xeon).", "r²SCAN optical spectrum in VASP, 4 runs (100 atoms): 309 to 499 s each on 16 vCPUs (AMD EPYC, Intel Xeon)."]}